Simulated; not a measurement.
{"formula": "Co2Pt2GeSi", "space_group": "P4mm", "property": "magnetic moments under pressure", "method": {"name": "r²SCAN, from cells of slightly less and more volume with the shape and atoms relaxed, at 0 K", "program": "dft", "known_error": "In our tests of r²SCAN on three strongly magnetic metals, the net moment's fall with pressure was within 12% of the measured one in two of them, but three times too small in YFe₂, and in 29 crystals whose d ln m/d ln V was 1 or more, another meta-GGA found no magnetic order in half, and typically differed by a factor of two in the rest."}, "notes": ["The values leave out spin–orbit coupling.", "The remaining notes are on the crystal's structure and ground state.", "r²SCAN puts the magnetic metals Cr, Fe and Co too low in energy beside many of their compounds, so one that has been made can seem unstable, most of all where that element is among its competing phases.", "r²SCAN can give a metal moments that are too large, or that the real one lacks, and can choose the wrong order."], "caution": "The crystal's structure or ground state is in some doubt; see the notes after the results.", "structure": {"cell": {"a": 3.592, "c": 6.123}, "sites": [["Co", "2c", 0.5, 0, 0], ["Pt", "1a", 0, 0, 0.3408], ["Pt", "1b", 0.5, 0.5, 0.6141], ["Ge", "1a", 0, 0, 0.744], ["Si", "1b", 0.5, 0.5, 0.2305]], "relaxed_in": "r²SCAN", "starting_structure": "a calculated one from the Open Quantum Materials Database"}, "values": {"log_moment_slope_with_log_volume": 2.09, "hydrostatic_bulk_modulus_GPa": 205}, "ground_state": {"method": "r²SCAN", "program": "dft", "energy_above_hull_meV_per_atom": 119, "magnetic_order": "ferromagnetic", "kind_of_order_is_decided_in_this_method": false}, "notes_on_the_results": {"notes": ["With 2% less and more volume (steps of 0.02 in ln V), and the shape and atoms relaxed, in the same magnetic order, the pressure changes by +4.31 and −3.89 GPa, which is a bulk modulus of 205 GPa. Each 1% of volume changes a by 0.38% and c by 0.25%.", "The integral of the spin density's size, which is 0.40 μB per atom, changes by −4.34% when squeezed and by +4.01% when stretched, so d ln m/d ln V is 2.09. The net moment changes by −0.053 and +0.045 μB per formula unit.", "The remaining notes are on the crystal's structure and ground state.", "The magnetic order is undecided, since the lowest states are too close to rank with confidence."]}, "run_times": {"this_property": ["r²SCAN relaxation in a fixed cell, 5 runs (6 atoms, 1,152 k-points, spin-polarised): from 23 s (2 steps) to 48 s (3 steps) on 16 vCPUs (Intel Xeon), summing to 3.0 min."]}}